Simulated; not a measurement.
{"formula": "Rb2AgNbS4", "space_group": "Fddd", "property": "Seebeck coefficient against doping and temperature", "of": {"carriers": "electrons"}, "method": {"name": "Boltzmann equation at a constant relaxation time, on HSE06's bands with spin–orbit coupling, as our own script fitted them to its levels and r²SCAN's", "program": "The DFT code and BoltzTraP2 26.3.1", "known_error": "In our only tests with gaps over 1 eV in r²SCAN, on three oxides and TiCoSb, whose gaps reach 2.2 eV, it fell short of all 14 measured coefficients, typically by a third. Our checks add no k-points between the lines that a note describes, so a value can occasionally be off by several times what they show, above all where many bands cross near an edge, as in a supercell."}, "notes": ["Each mass is that of one parabolic band with as many electrons and the same conductivity or Seebeck coefficient.", "The values without an axis are for grains of all orientations side by side.", "While one sign of carrier conducts, the coefficient depends on how the relaxation time changes with energy, and not on its length. The second set of values has scattering in proportion to the density of states, which in doped crystals missed measurements by more, nearly always falling short, and sometimes had the wrong sign.", "Doping only moves the Fermi level in the static crystal's bands, which is crude at 10²¹ per cm³. Phonon drag and polarons are left out, and whether the crystal can be so doped or so heated isn't calculated.", "The remaining notes are on the crystal's structure and ground state.", "r²SCAN+rVV10 puts Cu's and Ag's filled d levels too high, so such a compound's gap is typically 0.6 to 1.1 eV too narrow, and can close."], "caution": "Some of these results are doubtful; see the notes after them.", "structure": {"origin_choice": 2, "cell": {"a": 5.906, "b": 13.459, "c": 23.266}, "sites": [["Rb", "16g", 0.125, 0.125, 0.4443], ["Ag", "8a", 0.125, 0.125, 0.125], ["Nb", "8b", 0.125, 0.125, 0.625], ["S", "32h", 0.0917, 0.2737, 0.9322]], "relaxed_in": "r²SCAN+rVV10", "starting_structure": "a measured one from the Crystallography Open Database"}, "values": {"net_doping_per_cm3": [1e+18, 1e+19, 1e+20, 1e+21], "seebeck_coefficient_microvolt_per_K": {"300 K": [-710, -512, -315, -124], "600 K": [-763, -565, -366, -166], "900 K": [-792, -593, -395, -195]}, "seebeck_coefficient_with_scattering_by_density_of_states_microvolt_per_K": {"300 K": [-662, -464, -269, -96], "600 K": [-735, -536, -338, -144], "900 K": [-773, -574, -376, -179]}, "seebeck_coefficient_by_axis_microvolt_per_K": {"a": {"300 K": [-714, -515, -319, -127], "600 K": [-762, -564, -365, -163], "900 K": [-788, -590, -391, -191]}, "b": {"300 K": [-701, -503, -306, -123], "600 K": [-768, -569, -371, -175], "900 K": [-800, -602, -403, -205]}, "c": {"300 K": [-718, -520, -320, -112], "600 K": [-756, -558, -359, -157], "900 K": [-784, -586, -387, -187]}}, "conductivity_over_relaxation_time_1e18_per_ohm_m_s": {"300 K": [0.0085, 0.085, 0.85, 8.2], "600 K": [0.0069, 0.069, 0.68, 6.2], "900 K": [0.0053, 0.053, 0.53, 4.8]}, "conductivity_over_relaxation_time_by_axis_1e18_per_ohm_m_s": {"a": {"300 K": [0.013, 0.13, 1.3, 13], "600 K": [0.011, 0.11, 1.1, 10], "900 K": [0.0084, 0.084, 0.83, 7.6]}, "b": {"300 K": [0.0086, 0.086, 0.85, 7.7], "600 K": [0.0068, 0.068, 0.67, 6.2], "900 K": [0.0054, 0.054, 0.54, 5.0]}, "c": {"300 K": [0.0036, 0.036, 0.36, 3.6], "600 K": [0.0029, 0.029, 0.28, 2.5], "900 K": [0.0021, 0.021, 0.21, 1.9]}}, "fermi_level_above_the_conduction_band_bottom_eV": {"300 K": [-0.15, -0.09, -0.03, 0.05], "600 K": [-0.35, -0.24, -0.11, 0.02], "900 K": [-0.58, -0.4, -0.22, -0.03]}, "conductivity_mass_in_electron_masses": {"300 K": [3.3, 3.3, 3.3, 3.4], "600 K": [4.1, 4.1, 4.1, 4.5], "900 K": [5.3, 5.3, 5.3, 5.8]}, "seebeck_mass_in_electron_masses": {"300 K": [5.4, 5.4, 5.3, 4.7], "600 K": [4.0, 4.0, 4.0, 3.6], "900 K": [3.4, 3.4, 3.3, 3.1]}, "highest_power_factor_over_relaxation_time_1e10_W_per_m_K2_s": {"300 K": 14, "600 K": 18, "900 K": 18}, "doping_at_that_power_factor_per_cm3": {"300 K": 6e+20, "600 K": 8e+20, "900 K": 1e+21}, "seebeck_coefficient_at_that_power_factor_microvolt_per_K": {"300 K": -168, "600 K": -190, "900 K": -195}, "gap_of_these_bands_eV": 3.13}, "ground_state": {"method": "r²SCAN+rVV10", "program": "dft", "energy_above_hull_meV_per_atom": 0, "magnetic_order": "none"}, "notes_on_the_results": {"notes": ["The bands are r²SCAN's, corrected by a fit to HSE06's own levels at 36 k-points. Near the edges the fit misses a point that is left out of it by about 6 meV, on average.", "The bands have a gap of 3.13 eV, against a gap of 2.48 eV in r²SCAN with spin–orbit coupling.", "Within 0.3 eV of their bottom, the conduction bands have minima at Γ (one valley), at the zone-boundary point k = (0, 0, 1) (one valley, 0.02 eV higher), at a point near k = (0.46, 0.01, 0.01) (2 valleys, 0.02 eV higher), at a point near k = (0.31, 0, 0) (2 valleys, 0.13 eV higher) and further off at other points. Here k is in the reciprocal axes of the conventional cell. Valleys with a barrier of under 15 meV between them count as one. Where two bands cross, the interpolation can make the crossing look like a valley.", "The sums count the calculated bands' states within 1.2 eV of the band edges, with BoltzTraP2's limit on the Fermi function's argument (fd._FD_XMAX) set to 60. For the second set, our script finds the mean squared velocity at each energy in bins of 0.005 meV, on up to eight randomly shifted k-meshes.", "BoltzTraP2 interpolated the bands from 536 k-points that symmetry leaves distinct, and misses further points near the edges by about 1 meV. The crystal's lattice planes lie up to 11.6 Å apart, so each k-point near a band edge was put on a line of 16 across the zone, at right angles to those planes. As a check, the sums were repeated with lines of half as many, and with a Fourier series that is smoother from one line to the next, each time with other random shifts. That changes the given tables of Seebeck coefficients and conductivities by 2% or less, with a coefficient's size taken as at least 86 μV/K and at most 500.", "The highest power factor is sought among the dopings of 10¹⁷ to 10²¹ per cm³ that give the coefficient the carriers' own sign, and leave the Fermi level within 0.5 eV of the gap. At 900 K it is still rising at one of those limits."]}, "run_times": {"this_property": ["r²SCAN single point, 2 runs (16 atoms): 11 s (20 k-points) and 24 s (120 k-points) on 4 vCPUs (AMD EPYC).", "r²SCAN single point with band energies (16 atoms, 20 k-points, bands at 64 k-points): 11 s on 16 vCPUs (AMD EPYC).", "r²SCAN single point with band energies (16 atoms, 20 k-points, bands at 20 k-points): 22 s on 4 vCPUs (AMD EPYC).", "r²SCAN+SOC single point with band energies, 6 runs (16 atoms, 20 k-points): from 14 s (bands at 4 k-points) to 55 s (bands at 55 k-points) on 16 vCPUs (AMD EPYC), summing to 3.0 min.", "Gaussian-process model of a hybrid's correction to the bands, 3 runs: 1 to 2 s each on 4 vCPUs (AMD EPYC), summing to 5 s.", "HSE06+SOC single point with band energies, 3 runs (16 atoms, 12 k-points, light settings): from 85 s to 96 s (both of those: bands at 9 k-points) on 32 vCPUs (AMD EPYC), summing to 4.5 min.", "r²SCAN+SOC single point with band energies, 5 runs (16 atoms, 20 k-points): from 2.1 min to 3.0 min (both of those: bands at 85 k-points) on 16 vCPUs (Intel Xeon), summing to 13 min.", "BoltzTraP2, band interpolation and Boltzmann transport, 3 runs (16 atoms, 17 bands): from 22 s to 28 s (both of those: 536 irreducible k-points) on 4 vCPUs (AMD EPYC), summing to 73 s.", "BoltzTraP2, band interpolation and search for valleys (16 atoms, 17 bands, 118 irreducible k-points): 5 s on 4 vCPUs (AMD EPYC).", "Together these used 6.8 vCPU-hours."]}}